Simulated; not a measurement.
{"formula": "AgAuAl2O4", "space_group": "P-6m2", "property": "piezoelectric response", "method": {"name": "r²SCAN, from the Berry phases and stresses of strained cells, the Born charges and the vibrations at Γ, at 0 K", "program": "dft", "known_error": "In our tests of r²SCAN on three crystals like wurtzite, d₃₃ was 2 to 20% from the measured one, and a soft crystal's coefficients, or those whose electrons' and atoms' parts largely cancel, can be much further off."}, "notes": ["The coefficients are the independent ones of one domain, in Voigt's notation, with x along a and y in the plane of a and b. e is for a held strain, and d for a free crystal. Both change sign in the inverted crystal.", "The values leave out spin–orbit coupling.", "The remaining notes are on the crystal's structure and ground state.", "r²SCAN puts Cu's and Ag's filled d levels too high, so such a compound's gap is typically 0.8 to 1.5 eV too narrow, and can close."], "caution": "Some of these results are doubtful; see the notes after them.", "values": {"largest_longitudinal_e_C_per_m2": 0.04, "largest_longitudinal_d_pC_per_N": 0.2, "largest_shear_d_pC_per_N": 0.4, "size_of_hydrostatic_d_pC_per_N": 0.0, "largest_longitudinal_g_mV_m_per_N": 1.7, "largest_thickness_coupling_k2_percent": 0.0, "largest_shear_thickness_coupling_k2_percent": 0.0, "largest_clamped_film_e31f_C_per_m2": 0.05, "largest_harvesting_figure_GPa": 0.03, "e_C_per_m2": {"e22": -0.04}, "d_pC_per_N": {"d22": -0.2}, "elastic_constants_GPa": {"C11": 323, "C12": 97.4, "C13": 84.4, "C33": 510, "C44": 23.1}}, "structure": {"cell": {"a": 2.89, "c": 12.245}, "sites": [["Ag", "1a", 0, 0, 0], ["Au", "1d", "1/3", "2/3", 0.5], ["Al", "2i", "2/3", "1/3", 0.2501], ["O", "2g", 0, 0, 0.1723], ["O", "2h", "1/3", "2/3", 0.3273]], "relaxed_in": "r²SCAN", "starting_structure": "a calculated one from the Open Quantum Materials Database"}, "ground_state": {"method": "r²SCAN", "program": "dft", "energy_above_hull_meV_per_atom": 11, "magnetic_order": "none"}, "notes_on_the_results": {"notes": ["The longitudinal e is largest in size along the lattice's [1 −1 0], at −0.04 C/m². Of that, 0.00 comes from the electrons with the atoms held, and −0.04 from the atoms' shifts.", "A plate's most nearly longitudinal thickness vibration has a coupling k² of under 0.1%, however the plate is cut. A shear thickness vibration's k² is under 0.1% in any cut.", "In a film that its substrate holds in the plane, the transverse coefficient e₃₁,f, which is the charge on its faces for a stretch in the plane, is up to 0.05 C/m² in size, with the film's normal along the lattice's [1 −1 0]. With that normal, e₃₁,f is +0.05 C/m² for a stretch along (x, y, z) = (0.50, 0.87, 0.00), against +0.01 for one across that. Of the +0.05, 0.00 comes from the electrons with the atoms held, and +0.05 from the atoms' shifts, to which the vibration at 486 cm⁻¹ (51% O and 49% Al, by kinetic energy) gives +0.05. The harvesting figure e₃₁,f²/ε is under 0.1 GPa.", "In size, the largest longitudinal d is 0.2 pC/N, along the lattice's [1 −1 0]. The largest voltage coefficient g of a plate with electrodes on its faces, which is d over the free crystal's permittivity, both along its normal, is 1.7 mV m/N, along the lattice's [1 −1 0]. The largest shear coefficient of any cut is 0.4 pC/N in size, with the field along a, and the shear in a plane that contains the field. The crystal isn't polar, so an equal pressure on all sides gives no polarisation.", "No total e here reaches 0.1 C/m², and two programs' values can differ by 0.02 C/m², so e and the figures that follow from it are rough.", "A run warned that its k-mesh is coarse for the Berry phase, since the states at two neighbouring points overlap by only 0.70. So e and the figures that follow from it may be off, by an amount that we haven't tested."]}, "run_times": {"this_property": ["r²SCAN DFPT Γ-point phonons, permittivity and Born charges with their ground state (8 atoms, 243 k-points, further k-points of its own for the field's response): 18 s on 16 vCPUs (AMD EPYC).", "r²SCAN single point with Berry-phase polarisation, 5 runs (8 atoms, 162 k-points): 7 to 13 s each on 4 vCPUs (AMD EPYC), summing to 48 s.", "Together these used 8.0 vCPU-minutes."]}}